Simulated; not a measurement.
{"formula": "Y2RhAs2", "space_group": "P6_3/mmc", "property": "optical response and colour of a metal", "method": {"name": "r²SCAN", "program": "dft", "known_error": "In our tests on 21 metals, its reflectance near 633 nm missed the measured one by 4 percentage points in the median, but by 19 to 28 in copper, TiN and AuAl₂, and in an earlier test by 38 in VN."}, "notes": ["The spectrum is that of independent particles, without local fields or spin–orbit coupling. The free electrons' damping isn't calculated, but taken as 0.1 eV. The transitions between bands are smeared by 0.1 eV, and their lifetimes, which would smooth peaks and dips, are left out.", "A reflectance is a flat surface's at normal incidence, and the colour is that of its mirror reflection in daylight. They and ε are means over polarisations. The film is free-standing and has that mean ε, and the sunlight is AM1.5G. The sphere is far smaller than the wavelength, and a value for a range is a mean over photon energy. The dip is the lowest clear local minimum from 390 to 750 nm, and its place is only rough.", "The lowest plasmon is taken as the first energy at which ε₁ rises through zero with an ε₂ under 2, or under 5 if that zero is sharp. The strongest peak of energy loss can lie far higher. Over 8 eV ε₁ often grazes zero, so the plasmon can be many eV wide, and another zero could have counted. Its energy hasn't been tested against measurement."], "structure": {"cell": {"a": 4.158, "c": 14.663}, "sites": [["Y", "4f", "1/3", "2/3", 0.6149], ["Rh", "2b", 0, 0, 0.25], ["As", "2a", 0, 0, 0], ["As", "2c", "1/3", "2/3", 0.25]], "relaxed_in": "r²SCAN", "starting_structure": "a calculated one from the Alexandria database"}, "values": {"unscreened_plasma_energy_of_free_electrons_eV": 3.1, "least_unscreened_plasma_energy_over_polarisations_eV": 0.7, "polarisation_of_plasmon_and_onset": "across c", "lowest_plasmon_eV": 16.12, "interband_onset_eV": null, "reflectance_percent": {"450 nm": 33, "550 nm": 30, "633 nm": 34, "650 nm": 33}, "permittivity_at_633_nm": {"ε1": 4.0, "ε2": 8.2}, "dip_in_reflectance": {"wavelength_nm": 540, "reflectance_percent": 29}, "interband_ε2": {"0.5 eV": 23, "0.75 eV": 22, "1 eV": 26, "1.25 eV": 19, "1.5 eV": 17, "2 eV": 8.6, "3 eV": 9.3, "5 eV": 8.8}, "colour_CIELAB": {"L*": 64, "a*": 4, "b*": -2, "C*": 5}, "sunlight_absorbed_by_an_opaque_piece_percent": 55, "daylight_through_a_10_nm_film_percent": 48, "width_of_hyperbolic_range_eV": 0.14, "absorption_of_a_small_sphere_in_water_um2_per_um3": {"400 to 700 nm": 17, "700 to 1350 nm": 9.3}, "mean_interband_ε2_from_800_to_2500_nm": 22}, "ground_state": {"method": "r²SCAN", "program": "dft", "energy_above_hull_meV_per_atom": 92, "magnetic_order": "none"}, "notes_on_the_results": {"notes": ["The free electrons' plasma energy is 3.10 eV (3.8 across c and 0.7 along c). The plasmon is given for light polarised across c, where the crystal conducts best. That polarisation's ε₁ first rises through zero at 0.92 eV, but with an ε₂ of 20 that is too damped to count as a plasmon. The lowest zero that is sharp, or has little loss, is the plasmon at 16.12 eV.", "Up to 8 eV, the mean ε₂ of the transitions between bands has local peaks of 27 at 1.0 eV and 9.5 at 3.9 eV. For light polarised across c, the ε₂ of the transitions between bands is already over 1 at 0.3 eV, the lowest energy that is looked at, so no onset is given. A clear window, in which it stays under 1 just above the plasmon, is looked for only where the plasmon lies under 5 eV.", "Between 0.5 and 5 eV, a small sphere of it in water absorbs with its most prominent peak at 1.76 eV, where its cross-section for each volume is 19 μm² per μm³ and ε is −5.8 + 8.9i for the polarisation that absorbs most. By 5 eV that cross-section has risen further, to 42. The sphere's plasmon needs ε₁ near −3.5 and a small ε₂.", "From 0.3 eV, the lowest energy that is looked at, to 0.44 eV the crystal is hyperbolic: ε₁ is negative for one polarisation and positive for another, and in both larger in size than ε₂. The loss matters least at 0.30 eV, where ε is −106 + 70i across c and 34 + 5.4i along c. Its upper end is set by the negative ε₁, and just beyond it ε is −42 + 42i across c."]}, "run_times": {"this_property": ["r²SCAN single point with independent-particle optics (10 atoms, 363 k-points, 163 bands, k·p interpolation between the k-points): 72 s on 4 vCPUs (AMD EPYC)."]}}